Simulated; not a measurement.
{"formula": "Sc4SiTeSe2", "space_group": "P2/m", "property": "orbital make-up of the electronic states", "method": {"name": "r²SCAN, with Löwdin's projections of the states", "program": "our DFT code", "known_error": "In our tests on 61 crystals, our DFT code and VASP agreed within 0.05 eV on a centre and 1 point on a share nine times in ten, but another choice of orbitals often changes a share by 10 to 60% of itself, and typically moves a centre by 0.1 eV, or by 0.3 for an early metal's d and 0.7 for a metal's p."}, "notes": ["Our DFT code projects the states on free atoms' orbitals, made orthogonal by Löwdin's method, and our own script averages over energy, so counts and shares are approximate.", "A shell's centre is the mean energy of the middle 80% of its filled states, over all its element's atoms, and its marks are the means around their 10% and 90% points. Its count includes its share of the bonds, so a formally empty shell has one too.", "Energies are from the Fermi level, and states are counted down to −17 eV. A shell may have gaps between its marks, so its centre is a mean and needn't be a level. Weight in a distant band can pull a mark far out, and the centre too.", "Densities of states are of both spins, and are converged to about 5%, except beside narrow peaks and in dips. Those at the Fermi level are averaged over about 0.1 eV, so beside a steep edge they take in its tail.", "The rest of the states lies in shells that aren't named, such as most elements' outer s, or in no orbital, as between the atoms. Most metals' empty p shells aren't projected on, so their neighbours' counts and shares take in part of that weight.", "The d shell of Sc is wide enough to take in part of the neighbours' states, so its weight in the filled states and at the Fermi level can be too high.", "These states are calculated without spin–orbit coupling, which would split Se 4p and Te 5p."], "structure": {"cell": {"a": 6.813, "b": 3.919, "c": 6.915, "beta": 109.22}, "sites": [["Sc", "2m", 0.2558, 0, 0.7799], ["Sc", "2n", 0.2412, 0.5, 0.2275], ["Si", "1a", 0, 0, 0], ["Te", "1f", 0, 0.5, 0.5], ["Se", "1e", 0.5, 0.5, 0], ["Se", "1g", 0.5, 0, 0.5]], "relaxed_in": "r²SCAN", "starting_structure": "a calculated one from the Alexandria database"}, "values": {"filled_shells": {"Sc 3d": {"electrons_per_atom": 1.9, "centre_eV": -2.89, "lower_mark_eV": -7.4, "upper_mark_eV": -0.3}, "Si 3p": {"electrons_per_atom": 3.4, "centre_eV": -2.21, "lower_mark_eV": -4.4, "upper_mark_eV": -1.4}, "Te 5s": {"electrons_per_atom": 1.7, "centre_eV": -12.72, "lower_mark_eV": -13.0, "upper_mark_eV": -11.8}, "Te 5p": {"electrons_per_atom": 4.6, "centre_eV": -4.3, "lower_mark_eV": -5.8, "upper_mark_eV": -2.8}, "Se 4p": {"electrons_per_atom": 4.8, "centre_eV": -4.77, "lower_mark_eV": -6.1, "upper_mark_eV": -3.3}}, "states_at_the_fermi_level_per_eV_per_atom": 0.42, "mean_states_per_eV_per_atom_in_ranges_from_the_fermi_level": {"−1.5 to 0 eV": 0.23, "−0.3 to 0 eV": 0.4, "0 to 0.3 eV": 0.46, "0 to 1.5 eV": 0.9}, "shares_at_the_fermi_level_percent": {"Sc 3d": 86, "Se 4p": 3, "Si 3p": 3, "Te 5p": 2, "the rest": 6}, "states_at_the_fermi_level_per_eV_per_atom_of_its_element": {"Sc 3d": 0.71, "Si 3p": 0.083, "Te 5s": 0.003, "Te 5p": 0.065, "Se 4p": 0.058}}, "ground_state": {"method": "r²SCAN", "program": "our DFT code", "energy_above_hull_meV_per_atom": 39, "magnetic_order": "none"}, "notes_on_the_results": {"notes": ["Within 1.5 eV of the Fermi level the density of states, per eV and atom and averaged over about 0.1 eV, is highest (2.00) at the upper end of that range. Within 1.5 eV of the Fermi level it is lowest (0.099) at −0.95 eV."]}, "run_times": {"this_property": ["Our DFT code, r²SCAN single point with density of states (8 atoms, 324 k-points, 1,700-point k-mesh for the density of states): 31 s on 16 vCPUs (AMD EPYC)."]}}